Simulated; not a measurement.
{"step": "NH3* → NH2* + H*", "covered_by": "acac*, 3 in the cell, or 1.9 a nm²", "abbreviations": {"acac": "acetylacetonate, C5H7O2"}, "face": "Ru(0001)", "about": "Part of a network of reactions for the thermal atomic layer deposition of Ru on itself. The slab was cut from the crystal at rev-vdW-DF2's lattice (a = 2.711, c = 4.276 Å), and is 6.4 Å thick, with its lowest 50% of atoms held. In rev-vdW-DF2's tests of this slab with Cl, CO and an adatom, a finer k-mesh than the energies' moved an energy of adsorption by up to 0.01 eV (0.5%), a wider cell (where the site was the same) by 0.01 eV (0.6%), and more held layers by 0.07 eV (3.3%), where the percentages are of those energies' mean size.", "method": "Plane-wave PAW DFT in our DFT code. rev-vdW-DF2 made the structures and vibrations, from starts that learned potentials proposed, and r²SCAN+rVV10, optB88-vdW and RPBE are single points on those structures. optB88-vdW is close kin to rev-vdW-DF2, so their agreement shows little. RPBE has no dispersion, so it binds large fragments too weakly, to the slab and to each other. A star marks what is adsorbed. Energies are electronic, with no zero-point energy unless they say so. PET-MAD ran with D3 dispersion. The slab is Ru100, with its lowest 50 atoms held, in a cell of 1.59 nm² by 25 Å, with a dipole correction. Its k-mesh is 2×2 shifted for structures and 3×3 shifted for energies, which are extrapolated from a Gaussian smearing of 0.2 eV. Each energy had a search for lower electronic states. rev-vdW-DF2's also tested for a magnet, and the other methods have spin only where it found one. In a bond or a structure the slab's atoms are marked (s) and the layer's (l), and z is from the slab's highest atom under the layer alone. Atoms count as bonded within 1.22 times the sum of their covalent radii plus 0.1 Å, and hollows of different stacking aren't told apart. Wavenumbers are with the slab held still, so by the reduced mass the stretch of a bond to one of its atoms is too low, by up to about half where that atom is much the lighter. The layer is held still too, so the stretch of a heavy atom's bond to one of its light atoms can be several times too low. The layer's copies are spectators, and whatever the equation names is added to them. Every structure has that same count, which stay whole on the slab but are arranged anew, and its energy is taken against the layer alone, as its own search arranged it, which needn't be the lowest way. What is added can squeeze the spectators into the rest of a small cell, which can cost more than on a wide face at this coverage. Only a metal atom that is added, bare or in a complex, may bond to spectators, and not if one of its ligands is their like. Any other bond to one counts as another species, and so as another step. Whether such a layer would form, or last at a process's temperature, isn't tested here. Each reactant and product is at its lowest found, in a cell of its own with the whole layer.", "the_layer_alone_in_rev-vdW-DF2": {"copies_by_their_bonds": {"C to 1 Ru (×2); C to 2 Ru; O to 2 Ru (×2)": 3}}, "search": "The learned potential PET-MAD began 18 scans and 40 guesses with the bonds half made, tried tops in 64 further arrangements of the spectators, and refined the lowest. DFT tried 3 of its lowest paths, and a lower one may exist. Moves between sites, of the spectators too, are taken to be faster than the step.", "known_errors": ["Against 15 barriers of small molecules on Ru, Rh, Ir and NiAl, derived from measurements (three are those of functionals that match molecular beams, one of them RPBE), the mean absolute error was 0.41 eV (46% of the mean size) in rev-vdW-DF2, 0.50 (55%) in r²SCAN+rVV10, 0.35 (39%) in optB88-vdW and 0.16 (18%) in RPBE. On average rev-vdW-DF2 put the 7 from the gas 0.56 eV (77%) too low, the 5 splittings on the surface 0.29 eV (31%) too low and the 3 recombinations 0.28 eV (22%) too high. In rev-vdW-DF2, 29 differences between them of over 0.2 eV (0.87 on average) were 58% off, and 86% had the right sign. So rev-vdW-DF2 missed our pass mark (0.2 eV and 25%, with differences under 50% off and 85% right in sign). RPBE met it. Trends between faces are barely tested. No measured case had a halogen, a precursor or a large ligand, or was on Mo or a silicide.", "That check is of clean faces. Among spectators only two values were checked, water's binding among O on Ru and CO's barrier to burning among O on Rh (with 0.44 of a layer, against the measured 0.5), and the mean absolute error was 0.18 eV (20% of the mean size) in rev-vdW-DF2, 0.33 (37%) in r²SCAN+rVV10, 0.18 (21%) in optB88-vdW and 0.27 (30%) in RPBE. These are too few for a pass.", "A lower arrangement may exist. A fragment that is no step's reactant has seldom had such a start.", "Of 161 random states and tops on covered faces, a search twice as long from another seed found one lower by over 0.1 eV for 29 (18%), by 1.12 eV at most, and only a higher one for 25. It found one for 1 of the 2 that had none.", "In 14 random cases with no spin in the narrower cells, VASP's r²SCAN+rVV10 gave the saddles' heights over their two ends within 0.008 eV of this program's on average (1.0% of their mean size), and 0.04 eV at worst."], "outcome": "The top is a saddle that was converged on DFT's forces, with a negative curvature along its mode. DFT relaxations from its two sides gave the structures before and after it. Those could stop at 0.05 eV/Å, so either may be a shelf and no true minimum.", "top_above_the_reactants_eV": {"covered": {"rev-vdW-DF2": 1.76, "r²SCAN+rVV10": 1.84, "optB88-vdW": 1.79, "RPBE": 1.8, "range": "0.08 eV, 4% of their mean size (0.08 eV without RPBE)"}, "clean": {"rev-vdW-DF2": 1.21, "r²SCAN+rVV10": 1.24, "optB88-vdW": 1.27, "RPBE": 1.36}}, "top_above_the_free_molecule_eV": {"covered": {"rev-vdW-DF2": 0.15, "r²SCAN+rVV10": 0.11, "optB88-vdW": 0.18, "RPBE": 1.06, "range": "0.95 eV, 253% of their mean size (0.07 eV without RPBE)", "signs": "agree"}, "clean": {"rev-vdW-DF2": 0.03, "r²SCAN+rVV10": -0.06, "optB88-vdW": 0.1, "RPBE": 0.72}}, "top_above_the_products_eV": {"covered": {"rev-vdW-DF2": 1.46, "r²SCAN+rVV10": 1.56, "optB88-vdW": 1.46, "RPBE": 1.26, "range": "0.30 eV, 21% of their mean size (0.10 eV without RPBE)"}, "clean": {"rev-vdW-DF2": 1.39, "r²SCAN+rVV10": 1.48, "optB88-vdW": 1.39, "RPBE": 1.38}}, "reaction_energy_eV": {"covered": {"rev-vdW-DF2": 0.31, "r²SCAN+rVV10": 0.28, "optB88-vdW": 0.33, "RPBE": 0.55, "range": "0.27 eV, 73% of their mean size (0.05 eV without RPBE)", "signs": "agree"}, "clean": {"rev-vdW-DF2": -0.18, "r²SCAN+rVV10": -0.24, "optB88-vdW": -0.12, "RPBE": -0.01}}, "rise_of_the_top_from_the_clean_face_eV": {"rev-vdW-DF2": 0.13, "r²SCAN+rVV10": 0.18, "optB88-vdW": 0.08, "RPBE": 0.34, "range": "0.26 eV, 142% of their mean size (0.10 eV without RPBE)", "signs": "agree"}, "rates": {"about": "By transition-state theory, at kT/h over the highest in free energy of the top and the two sides, with no tunnelling, diffusion or count of equivalent paths. Where two fragments meet, a constant is per site, and is to be multiplied by both coverages. The adsorbate's atoms vibrate harmonically on a rigid slab, with imaginary modes and those under 50 cm⁻¹ raised to that, which understates the entropy of what is loosely bound. They leave out the layer's own vibrations and the entropy of its arrangements.", "°C": [200, 300, 400], "forward": {"rev-vdW-DF2_zero_point_change_to_the_top_eV": -0.3, "rev-vdW-DF2_prefactor_over_the_top_at_300_°C_per_s": "4.0e+13", "log10_rate_constant_per_s": {"rev-vdW-DF2": [-2.1, 0.7, 2.8], "r²SCAN+rVV10": [-2.9, 0.1, 2.2], "optB88-vdW": [-2.4, 0.5, 2.6], "RPBE": [-2.5, 0.4, 2.5], "range": [0.8, 0.6, 0.6], "range_without_RPBE": [0.8, 0.6, 0.6]}}, "backward": {"rev-vdW-DF2_zero_point_change_to_the_top_eV": -0.11, "rev-vdW-DF2_prefactor_over_the_top_at_300_°C_per_s": "4.7e+13", "log10_rate_constant_per_s": {"rev-vdW-DF2": [-0.8, 1.9, 3.7], "r²SCAN+rVV10": [-1.8, 1.0, 3.0], "optB88-vdW": [-0.8, 1.9, 3.7], "RPBE": [1.4, 3.6, 5.2], "range": [3.2, 2.6, 2.2], "range_without_RPBE": [1.0, 0.9, 0.7]}}, "from_the_gas": {"about": "Of an ideal gas that is trapped at every collision, and then either leaves or takes this step, on 15 sites a nm². It assumes a free way to where the path begins, which may be a ready hole in the layer, so the real chance may be orders of magnitude lower.", "collisions_per_site_and_s_at_10_Pa": [20000.0, 18000.0, 16000.0], "log10_chance_per_collision_if_the_way_in_is_free": {"rev-vdW-DF2": [-3.0, -2.9, -2.8], "r²SCAN+rVV10": [-2.6, -2.5, -2.5], "optB88-vdW": [-3.3, -3.2, -3.0], "RPBE": [-12.6, -10.8, -9.5], "range": [10.0, 8.3, 7.0], "range_without_RPBE": [0.7, 0.7, 0.5]}}}, "in_rev-vdW-DF2": {"apart": {"NH3*": "N to 1 Ru", "H*": "H to 3 Ru", "NH2*": "N to 2 Ru"}, "along_the_path": {"before": {"eV_against_the_top_on_the_structures_mesh": -1.33, "parting_N1–H2_Å": 1.02, "bonded": "N to 1 Ru"}, "top": {"eV_against_the_top_on_the_structures_mesh": 0.0, "parting_N1–H2_Å": 1.58, "bonded": "N to 1 Ru; H to 2 Ru"}, "after": {"eV_against_the_top_on_the_structures_mesh": -1.33, "parting_N1–H2_Å": 2.87, "bonded": "N to 2 Ru; H to 3 Ru"}}, "at_the_top": {"bonds_to_the_slab_Å": {"N1–Ru(s)": [2.04], "H2–Ru(s)": [1.94, 1.97]}, "own_bonds_Å": {"N1–H3": 1.02, "N1–H4": 1.03}, "bader_charge_e": -0.24, "bader_charges_e": {"N1": -1.01, "H2": 0.01, "H3": 0.37, "H4": 0.39}, "work_function_eV": {"the_layer_alone": 4.08, "with_it": 3.97}, "wavenumbers_cm-1": "1105i 104 194 408 446 474 686 751 862 1443 3328 3474", "to_the_nearest_spectators_Å": ["H4–O(l) 2.20", "H2–H(l) 2.46", "H3–O(l) 2.80"], "structure_Å": "N1 0.00 0.00 1.92; H2 0.08 1.40 1.18; H3 -0.85 0.16 2.47; H4 0.80 -0.30 2.49; Ru(s) 0.07 -0.35 -0.09; Ru(s) 1.43 2.02 -0.12; Ru(s) -1.26 2.03 -0.07; O(l) 2.30 -1.66 1.63; H(l) 1.43 2.89 2.58; O(l) -2.58 2.19 1.63"}}, "notes": ["Some of the clean face's values are from a cell of another width."], "doubts": ["The barrier to getting through the layer from the gas has no estimate here, and may be what limits this step."], "run_times": ["a search for a fragment's layers with the learned potential PET-MAD (226 atoms): 8,138 s on 16 vCPUs (AMD EPYC).", "anneals by molecular dynamics, and relaxations with a learned potential, and not DFT (142 atoms): 126 s on one shared H100.", "relaxations with a learned potential, and not DFT (142 atoms): 2 s on one shared H100.", "rev-vdW-DF2 relaxation of a slab in our DFT code, 4 runs (142 atoms): 191 to 346 s each on 16 vCPUs (AMD EPYC, Intel Xeon).", "rev-vdW-DF2 single point on a slab in our DFT code, with a search for lower electronic states, 4 runs (142 to 146 atoms): 81 to 2,169 s each on 16 vCPUs (AMD EPYC, Intel Xeon).", "a search for a fragment's poses with the learned potential PET-MAD (104 atoms): 155 s on 16 vCPUs (Intel Xeon).", "a search for a step's saddles with the learned potential PET-MAD, 2 runs (104 to 146 atoms): 928 to 1,490 s each on 16 vCPUs (AMD EPYC, Intel Xeon).", "a search for a fragment's poses among spectators with the learned potential PET-MAD (146 atoms): 391 s on 16 vCPUs (Intel Xeon).", "rev-vdW-DF2 search for a saddle and its ends in our DFT code, with the learned potential PET-MAD choosing the steps (146 atoms): 3,741 s on 16 vCPUs (Intel Xeon).", "r²SCAN+rVV10 single point on a slab in our DFT code, with a search for lower electronic states, 2 runs (142 to 146 atoms): 393 to 417 s each on 16 vCPUs (AMD EPYC).", "optB88-vdW single point on a slab in our DFT code, with a search for lower electronic states, 2 runs (142 to 146 atoms): 114 to 172 s each on 16 vCPUs (AMD EPYC).", "RPBE single point on a slab in our DFT code, with a search for lower electronic states, 2 runs (142 to 146 atoms): 133 to 145 s each on 16 vCPUs (AMD EPYC, Intel Xeon).", "rev-vdW-DF2 force constants of an adsorbate by finite differences in our DFT code (146 atoms): 1,293 s on 16 vCPUs (AMD EPYC)."]}